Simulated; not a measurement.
{"formula": "Ca4Bi2S", "space_group": "I4/mmm", "property": "orbital make-up of the electronic states", "method": {"name": "r²SCAN+rVV10, with Löwdin's projections of the states", "program": "our DFT code", "known_error": "In our tests on 61 crystals, our DFT code and VASP agreed within 0.05 eV on a centre and 1 point on a share nine times in ten, but another choice of orbitals often changes a share by 10 to 60% of itself, and typically moves a centre by 0.1 eV, or by 0.3 for an early metal's d and 0.7 for a metal's p."}, "notes": ["Our DFT code projects the states on free atoms' orbitals, made orthogonal by Löwdin's method, and our own script averages over energy, so counts and shares are approximate.", "A shell's centre is the mean energy of the middle 80% of its filled states, over all its element's atoms, and its marks are the means around their 10% and 90% points. Its count includes its share of the bonds, so a formally empty shell has one too.", "Energies are from the valence-band top, and states are counted down to −17 eV. A shell may have gaps between its marks, so its centre is a mean and needn't be a level. Weight in a distant band can pull a mark far out, and the centre too.", "The shares of the highest filled and the lowest empty state are means over any states that are degenerate with them. Those within 0.3 eV can differ, since a flatter band nearby can outweigh that state.", "The rest of the states lies in shells that aren't named, such as most elements' outer s, or in no orbital, as between the atoms. Most metals' empty p shells aren't projected on, so their neighbours' counts and shares take in part of that weight.", "The empty d shell of Ca is projected on for the shares, and not for the counts.", "The d shell of Ca is wide enough to take in part of the neighbours' states, so its weight in the filled states can be too high.", "These states are calculated without spin–orbit coupling, which would split Bi 6p.", "The remaining notes are on the crystal's structure and ground state.", "Without spin–orbit coupling, the gap in r²SCAN+rVV10 of a compound of Pb, Bi or Po can be far wider than the real one, as it is in PbTe and Bi₂Te₃.", "With spin–orbit coupling a gap in r²SCAN+rVV10 is usually too narrow, so it needn't be nearer the real one than the gap without."], "values": {"filled_shells": {"Bi 6s": {"electrons_per_atom": 1.8, "centre_eV": -10.04, "lower_mark_eV": -10.2, "upper_mark_eV": -9.8}, "Bi 6p": {"electrons_per_atom": 4.9, "centre_eV": -1.47, "lower_mark_eV": -2.4, "upper_mark_eV": -0.7}, "S 3p": {"electrons_per_atom": 5.4, "centre_eV": -4.39, "lower_mark_eV": -4.9, "upper_mark_eV": -3.1}}, "shares_within_0.3_eV_of_the_valence_band_top_percent": {"Bi 6p": 79, "Ca 3d": 12, "S 3p": 5, "the rest": 4}, "shares_within_0.3_eV_of_the_conduction_band_bottom_percent": {"Ca 3d": 80, "Bi 6s": 2, "Bi 6p": 2, "the rest": 16}, "shares_of_the_highest_filled_state_percent": {"Bi 6p": 82, "Ca 3d": 9, "S 3p": 6, "the rest": 2}, "shares_of_the_lowest_empty_state_percent": {"Ca 3d": 87, "the rest": 13}}, "structure": {"cell": {"a": 5.158, "c": 16.566}, "sites": [["Ca", "4c", 0, 0.5, 0], ["Ca", "4e", 0, 0, 0.1738], ["Bi", "4e", 0, 0, 0.3641], ["S", "2a", 0, 0, 0]], "relaxed_in": "r²SCAN+rVV10", "starting_structure": "a calculated one from the Alexandria database"}, "ground_state": {"method": "r²SCAN+rVV10", "program": "our DFT code", "energy_above_hull_meV_per_atom": 64, "magnetic_order": "none"}, "run_times": {"this_property": ["Our DFT code, r²SCAN+rVV10 single point with density of states, 2 runs (7 atoms, 5×5×5 k-mesh, 11×11×11 k-mesh for the density of states): 10 to 13 s each on 16 vCPUs (AMD EPYC).", "Of these, the runs added for the analysis of the shells (methods run: r²SCAN+rVV10) used 2.7 vCPU-minutes.", "Of these, the runs added for the analysis of the band edges (methods run: r²SCAN+rVV10) used 3.5 vCPU-minutes.", "A calculation may also rest on runs that weren't added for it."]}}